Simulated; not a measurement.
{"material": "amorphous Ga₂Sn₂O₇ on monolayer WSe₂", "family": "amorphous insulators on monolayer channels", "design": {"channel": "WSe2", "host": "Ga", "guest": "Sn", "share": 0.5, "nitrogen": 0}, "what": "one periodic stack of amorphous Ga₂Sn₂O₇ and monolayer WSe₂, with two interfaces", "formula": "Ga24Sn24W12H8O88Se24", "method": "A stack is periodic, with one perfect trigonal prismatic sheet of 12 formula units between the two faces of a film of the insulator. The film was melted and quenched alone by the learned potential PET-MAD, with every mass set to 25 u, and four hydrogens on each face, which extra anions balance (two H₂O in an oxide). Restraints kept it within 21 Å, the anions apart, and each hydrogen on an anion near its face. That potential, with D3's dispersion, laid the sheet on the film and set the stack's height. Then r²SCAN+rVV10 relaxed its atoms for up to about eight steps at Γ, and r²SCAN at one other k-point lined up the sheet and the film's middle by the potentials at their atoms. The insulator's edges are medians over 6 cells of the glass alone, which PET-MAD quenched and r²SCAN relaxed. They are from PBE0 with 1/ε∞ of exact exchange, in one snapshot of PET-MAD's zero-point and 300 K vibrations. The sheet is cut from the 2H crystal, as r²SCAN+rVV10 relaxes that. Its edges are the free sheet's in HSE06, each moved as spin–orbit coupling moves r²SCAN's. The code is our DFT code, but for the crystal, the spin–orbit shifts and the glass's ε∞, which are VASP's.", "check_against_measurements": {"summary": "This method failed its check, against 20 barriers for holes by photoemission on MoS₂ and WS₂ of one or more layers. A change of insulator was 1.31 eV off (root mean square), where 0.5 was allowed and predicting no change gives 1.28. The values were 1.0 eV off, and the worst, one each of TiO₂ and ZnO, 2.5 eV. Three changes of channel on silica were 0.95 eV off, against 0.57. Six conduction edges by internal photoemission were from 0.4 eV too low to 1.4 eV too high. These figures are from before hydrogen was tethered to the anions in the melt. The channel's gap, which the barrier for electrons subtracts, is unchecked, as are the density, the permittivity and the bonds.", "properties": {}}, "caveats": ["The barriers rest on the dipoles of the film's faces, which the potential and the assumed amount of hydrogen set, and the standard errors leave that out. The potential feels no long-range field, and nothing keeps a film unpolarised. So a stack's barriers are for the film's middle, between faces whose own can differ by 2 eV. An insulator that is grown on a sheet may meet it quite differently, and its screening of the sheet's gap isn't included.", "A stack has a gap if r²SCAN gives it over 0.3 eV at its one k-point. The others are averaged in, and the mean is unsound if they are the majority.", "By our own rule, a cell is partly crystallised if its cations' strongest Bragg peak is over half a perfect crystal's. Glassy ones have 0.15 to 0.4 of it, and some lie between.", "The hybrid's gaps of these glasses can miss those of real films by about 2 eV either way. Silica's is 9.9 eV against a measured 8.9 (Afanas'ev and Stesmans, 2000).", "The quick quench leaves defects in some films, such as molecules of water, or silicon with under four anions."], "this_stack": {"electron_barrier_ev": -2.172, "hole_barrier_ev": 3.786, "r2scan_gap_at_one_k_point_ev": 0.106}, "mean_of_all_stacks": {"electron_barrier_ev": -1.832, "hole_barrier_ev": 3.447, "percent_with_a_gap": 56.25}, "partly_crystallised": false, "strongest_bragg_peak_of_the_cations": 0.244, "closest_pair_across_without_hydrogen": {"atoms": "Se–O", "angstrom": 2.85}, "hydrogens_on_no_anion": 0, "oxygens_with_two_or_more_hydrogens": 0, "quench_ps": 15.6, "structure_from_learned_potential": {"lattice_angstrom": [[11.424, 0.0, 0.0], [-5.712, 9.894, 0.0], [0.0, 0.0, 26.834]], "sites_fractional": [["W", 0.165, 0.6445, 0.0626], ["Se", 0.8279, 0.3099, 0.0007], ["Se", 0.8288, 0.3106, 0.1251], ["W", 0.3298, 0.9781, 0.0632], ["Se", 0.9956, 0.6439, 0.0026], ["Se", 0.9957, 0.6428, 0.1233], ["W", 0.1624, 0.1456, 0.0623], ["Se", 0.8296, 0.8105, 0.0004], ["Se", 0.8284, 0.8111, 0.1243], ["W", 0.3285, 0.4776, 0.0625], ["Se", 0.996, 0.1447, 0.0002], ["Se", 0.9948, 0.1439, 0.1244], ["W", 0.4957, 0.8111, 0.0626], ["Se", 0.1622, 0.4774, 0.0003], ["Se", 0.1619, 0.4776, 0.1247], ["W", 0.4948, 0.3103, 0.0623], ["Se", 0.1628, 0.9778, 0.0009], ["Se", 0.1622, 0.9791, 0.1244], ["W", 0.6625, 0.6446, 0.0626], ["Se", 0.3292, 0.3112, 0.0003], ["Se", 0.3291, 0.3113, 0.1245], ["W", 0.8288, 0.9776, 0.0621], ["Se", 0.4961, 0.6446, 0.0004], ["Se", 0.4958, 0.6444, 0.1245], ["W", 0.662, 0.1435, 0.0633], ["Se", 0.3299, 0.8121, 0.0005], ["Se", 0.3295, 0.8114, 0.125], ["W", 0.8271, 0.4753, 0.063], ["Se", 0.4959, 0.143, 0.0016], ["Se", 0.496, 0.1455, 0.1251], ["W", 0.9955, 0.812, 0.0631], ["Se", 0.6621, 0.4774, 0.0008], ["Se", 0.6612, 0.4769, 0.1243], ["W", 0.9955, 0.3108, 0.0626], ["Se", 0.6619, 0.9777, 0.0004], ["Se", 0.6626, 0.977, 0.1246], ["Sn", 0.6899, 0.0113, 0.7327], ["O", 0.1274, 0.9672, 0.6409], ["Ga", 0.3643, 0.0069, 0.3322], ["O", 0.6867, 0.6004, 0.7094], ["O", 0.2193, 0.3924, 0.4781], ["Ga", 0.8712, 0.6899, 0.7007], ["Ga", 0.1314, 0.1935, 0.4645], ["O", 0.9664, 0.8567, 0.8348], ["O", 0.1219, 0.0188, 0.4388], ["O", 0.7512, 0.3668, 0.4426], ["Sn", 0.3898, 0.3854, 0.5001], ["O", 0.8366, 0.9058, 0.4835], ["O", 0.0221, 0.1484, 0.5962], ["O", 0.3437, 0.218, 0.6128], ["O", 0.7881, 0.3461, 0.3382], ["Sn", 0.2271, 0.4909, 0.3077], ["O", 0.907, 0.5563, 0.6792], ["O", 0.1708, 0.3163, 0.7994], ["O", 0.3076, 0.4821, 0.3739], ["O", 0.7483, 0.3753, 0.86], ["Ga", 0.1091, 0.0201, 0.7026], ["Sn", 0.5797, 0.4395, 0.7547], ["O", 0.8005, 0.0859, 0.6743], ["O", 0.5137, 0.564, 0.4702], ["Sn", 0.3861, 0.6427, 0.588], ["Sn", 0.1473, 0.0829, 0.5827], ["O", 0.0, 0.8424, 0.7302], ["O", 0.2277, 0.155, 0.8728], ["O", 0.5291, 0.0864, 0.8544], ["O", 0.8495, 0.7546, 0.6407], ["O", 0.2975, 0.3688, 0.2887], ["Sn", 0.9498, 0.4795, 0.7423], ["O", 0.3418, 0.5844, 0.747], ["O", 0.8291, 0.6778, 0.4741], ["Ga", 0.9238, 0.7626, 0.5789], ["Sn", 0.3948, 0.1565, 0.8616], ["Ga", 0.3089, 0.0838, 0.4252], ["O", 0.9562, 0.4836, 0.4993], ["O", 0.0952, 0.1738, 0.7044], ["O", 0.1882, 0.0487, 0.7679], ["Ga", 0.9281, 0.1883, 0.3412], ["O", 0.6093, 0.8571, 0.4515], ["O", 0.8418, 0.6424, 0.2012], ["O", 0.4952, 0.1654, 0.4346], ["O", 0.2548, 0.6192, 0.2536], ["O", 0.13, 0.5917, 0.7082], ["O", 0.7874, 0.158, 0.7888], ["Sn", 0.3888, 0.4015, 0.6392], ["Sn", 0.112, 0.8423, 0.7899], ["O", 0.4015, 0.3733, 0.7154], ["Sn", 0.5328, 0.7055, 0.7756], ["O", 0.9855, 0.4235, 0.8122], ["O", 0.8111, 0.1195, 0.2897], ["O", 0.7372, 0.3854, 0.7523], ["Ga", 0.1866, 0.7417, 0.4049], ["O", 0.0361, 0.9052, 0.5394], ["O", 0.23, 0.187, 0.5198], ["Ga", 0.9129, 0.5177, 0.8471], ["O", 0.5074, 0.2935, 0.9113], ["O", 0.298, 0.9244, 0.3954], ["Ga", 0.2225, 0.5006, 0.4287], ["O", 0.5823, 0.4356, 0.627], ["Ga", 0.1463, 0.1438, 0.8146], ["O", 0.0295, 0.3726, 0.3155], ["O", 0.9984, 0.6667, 0.8853], ["O", 0.2815, 0.1132, 0.3526], ["O", 0.5683, 0.0638, 0.2267], ["O", 0.0309, 0.6715, 0.5801], ["O", 0.3665, 0.4614, 0.5679], ["Sn", 0.6721, 0.7248, 0.4967], ["O", 0.1126, 0.7831, 0.2165], ["Ga", 0.9755, 0.2567, 0.7959], ["O", 0.1681, 0.6464, 0.3446], ["O", 0.7292, 0.8742, 0.7707], ["Sn", 0.0679, 0.5742, 0.6366], ["Sn", 0.6951, 0.1971, 0.2762], ["Sn", 0.8876, 0.7105, 0.3413], ["O", 0.966, 0.173, 0.475], ["O", 0.3233, 0.8921, 0.2831], ["O", 0.9664, 0.095, 0.8201], ["Ga", 0.9724, 0.8591, 0.4658], ["Ga", 0.3166, 0.7156, 0.711], ["Ga", 0.875, 0.5537, 0.4547], ["O", 0.733, 0.6773, 0.5615], ["O", 0.2212, 0.4082, 0.6574], ["O", 0.7365, 0.8592, 0.8833], ["Ga", 0.1473, 0.7531, 0.2816], ["O", 0.5352, 0.767, 0.5423], ["Ga", 0.1034, 0.6491, 0.5194], ["O", 0.8204, 0.1503, 0.3998], ["Sn", 0.422, 0.9208, 0.8071], ["O", 0.5335, 0.3907, 0.3636], ["O", 0.4131, 0.9635, 0.5021], ["Sn", 0.6645, 0.2348, 0.8056], ["O", 0.2707, 0.9375, 0.8408], ["O", 0.5449, 0.1381, 0.3316], ["Sn", 0.4368, 0.8101, 0.4869], ["O", 0.7218, 0.3538, 0.2365], ["O", 0.5133, 0.8242, 0.7203], ["O", 0.0418, 0.4379, 0.4113], ["O", 0.2709, 0.6709, 0.5345], ["O", 0.5647, 0.5645, 0.8023], ["O", 0.9807, 0.3833, 0.6199], ["O", 0.0915, 0.7425, 0.464], ["O", 0.2717, 0.8214, 0.7561], ["Sn", 0.2258, 0.3841, 0.7312], ["Sn", 0.989, 0.2309, 0.6544], ["Ga", 0.7806, 0.0216, 0.4546], ["O", 0.9319, 0.5998, 0.3889], ["O", 0.0697, 0.158, 0.3579], ["Ga", 0.0738, 0.9997, 0.3621], ["Sn", 0.6271, 0.2943, 0.3814], ["Ga", 0.8375, 0.9169, 0.8283], ["O", 0.5508, 0.0627, 0.7567], ["O", 0.7312, 0.1422, 0.4904], ["O", 0.0705, 0.8625, 0.3199], ["O", 0.3001, 0.6867, 0.436], ["Sn", 0.8968, 0.3029, 0.457], ["O", 0.5174, 0.3175, 0.5198], ["O", 0.731, 0.6025, 0.3012], ["Ga", 0.7967, 0.5282, 0.2545], ["Ga", 0.9731, 0.4877, 0.3455], ["O", 0.0051, 0.3311, 0.7269], ["Ga", 0.5231, 0.2826, 0.5882], ["O", 0.312, 0.2623, 0.4309], ["O", 0.9114, 0.8531, 0.391], ["O", 0.4829, 0.7961, 0.8288], ["O", 0.2861, 0.694, 0.6376], ["O", 0.5933, 0.1776, 0.5768], ["O", 0.5002, 0.2694, 0.7986], ["Sn", 0.5655, 0.1558, 0.5038], ["O", 0.5028, 0.6202, 0.6415], ["Sn", 0.3387, 0.3197, 0.355], ["Ga", 0.6672, 0.6276, 0.6284], ["O", 0.9657, 0.6341, 0.7877], ["O", 0.9659, 0.599, 0.2911], ["H", 0.1856, 0.8734, 0.2104], ["H", 0.49, 0.9898, 0.2428], ["H", 0.936, 0.712, 0.2073], ["H", 0.2777, 0.5942, 0.2221], ["H", 0.6004, 0.3336, 0.899], ["H", 0.6465, 0.8432, 0.8761], ["H", 0.9499, 0.7939, 0.8623], ["H", 0.9976, 0.6522, 0.9208]]}, "structure_after_r2scan": {"lattice_angstrom": [[11.424, 0.0, 0.0], [-5.712, 9.894, 0.0], [0.0, 0.0, 26.834]], "sites_fractional": [["W", 0.1771, 0.6291, 0.0597], ["Se", 0.8402, 0.2939, 0.9973], ["Se", 0.8402, 0.2935, 0.1224], ["W", 0.3408, 0.9611, 0.0599], ["Se", 0.0074, 0.6263, 0.9994], ["Se", 0.007, 0.6254, 0.1209], ["W", 0.1747, 0.1296, 0.0593], ["Se", 0.8417, 0.7945, 0.9967], ["Se", 0.8412, 0.7967, 0.1217], ["W", 0.3406, 0.461, 0.0597], ["Se", 0.0078, 0.1286, 0.9968], ["Se", 0.0064, 0.127, 0.1214], ["W", 0.5083, 0.7948, 0.0594], ["Se", 0.1745, 0.4612, 0.9974], ["Se", 0.1743, 0.4614, 0.1221], ["W", 0.5072, 0.2943, 0.0593], ["Se", 0.1743, 0.9615, 0.9974], ["Se", 0.1739, 0.9628, 0.1214], ["W", 0.6761, 0.6293, 0.0597], ["Se", 0.3409, 0.2952, 0.9974], ["Se", 0.3412, 0.2947, 0.122], ["W", 0.8399, 0.9611, 0.0586], ["Se", 0.5082, 0.6277, 0.9974], ["Se", 0.5083, 0.6282, 0.1219], ["W", 0.674, 0.1278, 0.0598], ["Se", 0.342, 0.7955, 0.9971], ["Se", 0.3425, 0.7955, 0.1223], ["W", 0.838, 0.4588, 0.06], ["Se", 0.5068, 0.1269, 0.9976], ["Se", 0.5075, 0.1285, 0.1221], ["W", 0.007, 0.7946, 0.06], ["Se", 0.6741, 0.4617, 0.9975], ["Se", 0.6731, 0.461, 0.1222], ["W", 0.007, 0.2942, 0.0596], ["Se", 0.6734, 0.9616, 0.9968], ["Se", 0.6747, 0.9614, 0.1219], ["Sn", 0.6828, 0.0166, 0.733], ["O", 0.1219, 0.9727, 0.6415], ["Ga", 0.3544, 0.0075, 0.332], ["O", 0.681, 0.6047, 0.7099], ["O", 0.2134, 0.3942, 0.4787], ["Ga", 0.8657, 0.694, 0.7016], ["Ga", 0.1259, 0.1962, 0.4636], ["O", 0.9609, 0.863, 0.8352], ["O", 0.1212, 0.0263, 0.4405], ["O", 0.758, 0.3811, 0.4411], ["Sn", 0.3837, 0.3878, 0.5015], ["O", 0.8322, 0.9091, 0.4825], ["O", 0.0151, 0.1519, 0.5976], ["O", 0.3365, 0.2233, 0.6135], ["O", 0.791, 0.3507, 0.3395], ["Sn", 0.228, 0.4926, 0.3114], ["O", 0.9008, 0.5604, 0.6795], ["O", 0.1658, 0.3219, 0.7998], ["O", 0.3123, 0.4882, 0.3774], ["O", 0.7447, 0.3808, 0.8593], ["Ga", 0.1038, 0.0257, 0.7034], ["Sn", 0.5731, 0.4447, 0.7555], ["O", 0.7937, 0.0924, 0.6747], ["O", 0.507, 0.5676, 0.4719], ["Sn", 0.3826, 0.6494, 0.5892], ["Sn", 0.1404, 0.0873, 0.5832], ["O", 0.9968, 0.8469, 0.73], ["O", 0.2232, 0.1614, 0.8734], ["O", 0.5239, 0.0923, 0.8546], ["O", 0.8438, 0.7596, 0.6416], ["O", 0.304, 0.3763, 0.2924], ["Sn", 0.9432, 0.4842, 0.743], ["O", 0.3359, 0.5908, 0.7471], ["O", 0.8225, 0.6789, 0.4742], ["Ga", 0.9182, 0.7681, 0.5798], ["Sn", 0.391, 0.1641, 0.8634], ["Ga", 0.3064, 0.0868, 0.4258], ["O", 0.9598, 0.4921, 0.4992], ["O", 0.0892, 0.1793, 0.7046], ["O", 0.1814, 0.054, 0.7685], ["Ga", 0.9236, 0.1923, 0.3453], ["O", 0.6038, 0.8632, 0.4526], ["O", 0.8486, 0.6395, 0.2027], ["O", 0.4944, 0.1658, 0.4355], ["O", 0.2407, 0.6097, 0.253], ["O", 0.1239, 0.597, 0.7092], ["O", 0.7823, 0.1651, 0.7885], ["Sn", 0.3828, 0.407, 0.6399], ["Sn", 0.1052, 0.8469, 0.7909], ["O", 0.3951, 0.379, 0.7159], ["Sn", 0.5272, 0.7123, 0.7758], ["O", 0.9821, 0.4301, 0.8128], ["O", 0.8054, 0.1157, 0.2948], ["O", 0.7301, 0.3895, 0.7521], ["Ga", 0.1723, 0.739, 0.4043], ["O", 0.0293, 0.9104, 0.5404], ["O", 0.2228, 0.1914, 0.5208], ["Ga", 0.9096, 0.5243, 0.8479], ["O", 0.507, 0.3034, 0.9109], ["O", 0.2839, 0.9227, 0.3949], ["Ga", 0.2189, 0.5048, 0.43], ["O", 0.5761, 0.4405, 0.6275], ["Ga", 0.1411, 0.1497, 0.8154], ["O", 0.03, 0.3702, 0.3155], ["O", 0.0004, 0.6765, 0.8836], ["O", 0.2843, 0.1237, 0.3544], ["O", 0.5661, 0.0575, 0.2292], ["O", 0.0245, 0.6768, 0.5815], ["O", 0.3612, 0.4671, 0.5687], ["Sn", 0.6685, 0.7281, 0.4965], ["O", 0.1258, 0.7721, 0.213], ["Ga", 0.9705, 0.2631, 0.7971], ["O", 0.1799, 0.6385, 0.3442], ["O", 0.7239, 0.8816, 0.7713], ["Sn", 0.0627, 0.5794, 0.6376], ["Sn", 0.6909, 0.1918, 0.2775], ["Sn", 0.9082, 0.7252, 0.337], ["O", 0.9609, 0.1772, 0.4769], ["O", 0.3258, 0.8877, 0.2859], ["O", 0.9611, 0.1016, 0.8208], ["Ga", 0.9706, 0.8614, 0.4657], ["Ga", 0.3109, 0.7228, 0.7114], ["Ga", 0.8826, 0.5665, 0.4539], ["O", 0.7279, 0.6832, 0.5621], ["O", 0.2152, 0.414, 0.6577], ["O", 0.7303, 0.8578, 0.8834], ["Ga", 0.1689, 0.7305, 0.2739], ["O", 0.5308, 0.7711, 0.5428], ["Ga", 0.1014, 0.6592, 0.5216], ["O", 0.8114, 0.1555, 0.4026], ["Sn", 0.4148, 0.9277, 0.8077], ["O", 0.5433, 0.4017, 0.3677], ["O", 0.4068, 0.965, 0.5036], ["Sn", 0.658, 0.2399, 0.8057], ["O", 0.2634, 0.9421, 0.8414], ["O", 0.5388, 0.141, 0.3322], ["Sn", 0.4304, 0.8122, 0.4876], ["O", 0.7304, 0.3515, 0.2381], ["O", 0.5084, 0.8302, 0.7197], ["O", 0.0382, 0.4349, 0.4111], ["O", 0.2668, 0.6755, 0.536], ["O", 0.5567, 0.57, 0.8023], ["O", 0.9734, 0.3881, 0.6213], ["O", 0.0857, 0.7528, 0.4677], ["O", 0.2661, 0.8285, 0.7561], ["Sn", 0.2197, 0.3907, 0.7317], ["Sn", 0.9823, 0.236, 0.6552], ["Ga", 0.7757, 0.0276, 0.4566], ["O", 0.9663, 0.6239, 0.3891], ["O", 0.062, 0.1638, 0.3667], ["Ga", 0.07, 0.0087, 0.3635], ["Sn", 0.629, 0.2957, 0.3823], ["Ga", 0.8322, 0.9237, 0.8291], ["O", 0.5442, 0.0681, 0.7568], ["O", 0.7269, 0.1506, 0.4931], ["O", 0.0712, 0.8926, 0.3151], ["O", 0.2876, 0.6892, 0.4381], ["Sn", 0.8941, 0.309, 0.4593], ["O", 0.5105, 0.3182, 0.5216], ["O", 0.7429, 0.5971, 0.3053], ["Ga", 0.8041, 0.5261, 0.2552], ["Ga", 0.9765, 0.4877, 0.3454], ["O", 0.0, 0.3367, 0.7276], ["Ga", 0.5163, 0.2851, 0.5903], ["O", 0.3153, 0.2685, 0.4331], ["O", 0.9174, 0.8502, 0.3927], ["O", 0.4756, 0.8025, 0.8282], ["O", 0.2818, 0.7008, 0.6386], ["O", 0.5811, 0.1751, 0.5792], ["O", 0.4931, 0.2742, 0.7989], ["Sn", 0.5575, 0.1567, 0.5061], ["O", 0.4983, 0.6257, 0.6425], ["Sn", 0.351, 0.3324, 0.3587], ["Ga", 0.6622, 0.6326, 0.6291], ["O", 0.9587, 0.6392, 0.7876], ["O", 0.9801, 0.6058, 0.2916], ["H", 0.1854, 0.868, 0.2092], ["H", 0.4877, 0.9836, 0.2455], ["H", 0.9457, 0.7033, 0.2057], ["H", 0.2334, 0.5775, 0.2191], ["H", 0.6009, 0.339, 0.9], ["H", 0.6405, 0.8444, 0.8781], ["H", 0.9462, 0.8042, 0.8639], ["H", 0.0144, 0.6667, 0.9186]]}, "definitions": "The barrier for holes is the channel's valence edge less the insulator's, and that for electrons is the insulator's conduction edge less the channel's. By our own rule, the glass's valence edge passes over one filled level for every 20 anions, which in oxides usually puts it 0.2 to 0.7 eV under the highest, and with nitrogen can put it further. Its conduction edge passes over up to as many empty levels that are spread over fewer than ten atoms.", "run_times": ["r²SCAN and HSE06 on the channel in our DFT code, 2 runs (3 to 12 atoms): 24 to 45 s each on 16 vCPUs (AMD EPYC, Intel Xeon).", "melt, quench and vibrations of the glass with PET-MAD, 6 runs (121 atoms): 1,995 to 3,324 s each on 4 vCPUs (AMD EPYC).", "r²SCAN relaxation of the glass in our DFT code, 6 runs (121 atoms): 168 to 764 s each on 16 vCPUs (AMD EPYC, Intel Xeon).", "levels of the glass in our DFT code, once with HSE06 and twice with dielectric-dependent PBE0, 6 runs (121 atoms): 390 to 684 s each on 16 vCPUs (AMD EPYC, Intel Xeon).", "melt and quench of the film with PET-MAD, 16 runs (144 atoms): 1,866 to 4,532 s each on 4 vCPUs (AMD EPYC).", "relaxation of the sheet on the film with PET-MAD and D3, 16 runs (180 atoms): 443 to 1,261 s each on 4 vCPUs (AMD EPYC).", "r²SCAN+rVV10 relaxation of the stack in our DFT code, 16 runs (180 atoms): 93 to 167 s each on 16 vCPUs (AMD EPYC, Intel Xeon)."]}